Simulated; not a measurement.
{"formula": "Ti5NbZn6", "space_group": "Immm", "property": "altermagnetism and spin splitting", "method": {"name": "r²SCAN", "program": "dft", "known_error": "Its classing of a given order agreed with a second analysis for all 137 antiferromagnets in our tests, so it is as sure as the calculated order and structure."}, "notes": ["The remaining notes are on the crystal's structure and ground state.", "r²SCAN can give a metal moments that are too large, or that the real one lacks, and can choose the wrong order."], "caution": "The crystal's structure or ground state is in some doubt; see the notes after the results.", "values": {"is_altermagnet": false, "largest_spin_moment_within_a_sphere_μB": 0.77}, "structure": {"cell": {"a": 3.976, "b": 7.776, "c": 11.947}, "sites": [["Ti", "2a", 0, 0, 0], ["Ti", "4i", 0, 0, 0.3343], ["Ti", "4j", 0.5, 0, 0.1679], ["Nb", "2d", 0.5, 0, 0.5], ["Zn", "4h", 0, 0.2524, 0.5], ["Zn", "8l", 0, 0.2486, 0.1677]], "relaxed_in": "r²SCAN", "starting_structure": "a calculated one from the Alexandria database"}, "ground_state": {"method": "r²SCAN", "program": "dft", "energy_above_hull_meV_per_atom": 14, "magnetic_order": "antiferromagnetic", "kind_of_order_is_decided_in_this_method": false}, "notes_on_the_results": {"notes": ["In the calculated order, spins are parallel out to 2.82 Å, and opposed in half of the Ti2–Ti3 pairs at 3.89 Å and in all of the Ti2–Ti2 pairs at 3.96 Å. An element's sites are numbered as they come in the structure. The real crystal's pattern can be another.", "It isn't an altermagnet, since a translation takes one spin's atoms to the other's, which makes the two spins' bands the same at every k-point. None of the orders that were searched is one.", "The remaining notes are on the crystal's structure and ground state.", "The magnetic order is undecided, since the lowest states are too close to rank with confidence."]}}